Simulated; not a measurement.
{"material": "amorphous SiO₂/largely crystalline HfO₂ with an oxide layer of 75% P and 25% Pr", "family": "dipole layers between amorphous silica and largely crystalline hafnia", "design": {"dopant": "P", "codopant": "Pr", "share": 25}, "added_cations_1e14_per_cm2": {"P": 5.44, "Pr": 1.81}, "method": "Learned potentials made this structure. NEP89 quenched the two films, and PET-MAD relaxed them, and then, with every mass set to 25 u, melted the middle of the stack at 5000 K, held it at 3200 K for 4.5 ps, cooled it to 1400 K in 9 ps and then to 100 K, and relaxed it. r²SCAN in our DFT code at 500 eV (PAW, Γ point, dipole correction) then relaxed it for up to 12 steps, towards 0.12 eV/Å. Atoms tagged 0 stayed where the potentials put them, and those tagged 2 moved as one body. The undoped stacks' and crystalline oxides' values were calculated beforehand in our DFT code, with the same PAW files. A threshold shift is the vacuum step of a blank, which is the same stack with a layer of HfO₂, less this stack's. The learned potential is poor for open 4f shells, so it melted La in place of Pr, and only the DFT relaxation tells the two apart. There Pr is trivalent, with its 4f electrons held in the core, so their levels are left out of the gap. In trials with P alone, no chain of bonds joined the silica to the hafnia in 3 of 16 cells. The shift of such a cell is that of two separate faces with the oxide between them, and not of a bonded gate stack.", "check_against_measurements": "This method missed its check: for six elements, differences between mean shifts were 0.32 V off, where 0.25 was allowed and predicting no change gives 0.44. That supports a large change's direction, and not its size. The other quantities are unchecked. No measured shift was compared for P. No measured shift was compared for Pr.", "limits": "There is no silicon channel, gate metal or fixed charge, and the layer was put at the interface by hand. The potentials have no explicit long-range electrostatics. PET-MAD's energies favour large dipoles more than r²SCAN's do, so it probably exaggerates differences between layers. The slab's free faces can set its gap. The melt's height is fixed by an assumed volume for each oxide, which the added thickness mostly repeats.", "note": "This is one small glass. Its step scatters from glass to glass by 0.6 to 1.2 V, depending on the layer, so only the mean of many is a prediction. A state's shares are as our DFT code divides it among the atoms, and another division would give other shares.", "caution": "Some of these results are doubtful; see the notes after them.", "zero_of_the_shifts": "The blank only adds HfO₂ to HfO₂, which should shift nothing, yet its vacuum step lies 0.26 ± 0.05 V from that of the stack with no layer, for an unknown cause. So the zero of these shifts is unsure by about that much, and those from the blank were mostly more negative than the measured ones.", "threshold_shift_of_all_cells_V": {"mean": -0.481, "standard_error": 0.098, "cells": 127, "mean_from_the_stack_with_no_layer": -0.208}, "r2SCAN": {"vacuum_step_hafnia_less_silica_eV": 0.251, "slab_gap_eV": 3.745, "highest_filled_state_shares": {"Si": 0.0, "O": 0.95, "Hf": 0.05, "Pr": 0.0, "P": 0.0}, "lowest_empty_state_shares": {"Si": 0.15, "O": 0.49, "Hf": 0.34, "Pr": 0.0, "P": 0.02}, "threshold_shift_V": -1.791, "largest_force_left_eV_per_angstrom": 0.431, "dopants": {"P": {"effective_coordination_number": 3.82, "oxygen_bond_angstrom": 1.532, "share_of_its_oxygens_on_Si": 0.09, "share_of_its_oxygens_on_Hf": 0.65}, "Pr": {"effective_coordination_number": 5.71, "oxygen_bond_angstrom": 2.435, "share_of_its_oxygens_on_Si": 0.09, "share_of_its_oxygens_on_Hf": 0.45}}, "Si_O_Si_bridges": 46, "oxygens_on_one_Si": 4, "O_O_bonds": 0}, "structure_from_the_learned_potentials": {"cell_angstrom": [10.5, 10.5, 31.0], "elements": "Si O Si O O O O Si Si Si O Si Si O O O O O Si O O O Si Si O O Si O O Si Si O Si O O O O O Si O O Si O O O O O Si Si O O O O Si Si O O O O O O Si Si O O O O Si O Si O O O Hf Hf O Hf Hf O Hf Hf O O O O O O O O O Hf Hf Hf O O O O O O O Hf Hf Hf Hf O O O O Hf O O O Hf O O Hf O O O O O Hf O O O O O Hf O O O O Hf O Hf Hf Hf Hf O O O O O Hf O O O O O O O Pr O P P P O O O O O Pr P O O P O O P O", "tags": "11111001000011011001110101010110000100111000010100101100000111001011101122211121121121111122211112121112121211111212221211212212111211111211122111111111111111111111111111", "positions_angstrom": [[6.399, 6.966, 9.975], [7.977, 10.326, 12.279], [1.802, 4.259, 10.926], [3.144, 1.011, 12.414], [7.129, 0.45, 9.963], [4.228, 0.771, 6.337], [3.615, 0.023, 8.692], [10.053, 5.808, 10.296], [8.544, 1.323, 6.453], [1.654, 8.799, 6.958], [7.317, 7.693, 6.435], [6.32, 3.353, 6.49], [8.008, 6.196, 12.212], [7.097, 3.112, 10.514], [10.498, 6.438, 8.879], [6.653, 6.097, 11.326], [9.278, 4.38, 10.09], [3.289, 8.769, 6.788], [4.272, 9.977, 7.307], [6.828, 8.456, 10.495], [0.378, 0.583, 12.643], [7.949, 7.17, 13.5], [1.027, 1.058, 6.169], [5.811, 2.982, 9.554], [3.034, 5.487, 8.354], [4.79, 2.064, 10.489], [7.544, 6.204, 7.077], [9.128, 6.804, 11.176], [8.376, 9.32, 8.318], [4.677, 1.244, 11.908], [8.433, 3.59, 11.233], [3.107, 3.1, 7.464], [0.102, 6.146, 7.299], [7.594, 2.522, 5.905], [7.888, 10.376, 6.038], [9.141, 2.24, 11.806], [9.104, 5.886, 6.77], [1.35, 9.315, 8.499], [1.723, 1.39, 11.821], [9.677, 0.084, 10.358], [0.794, 5.46, 11.282], [2.081, 4.222, 7.999], [1.308, 1.248, 7.774], [0.946, 4.78, 6.991], [2.177, 1.953, 5.39], [1.542, 2.989, 11.921], [8.712, 1.345, 8.098], [6.784, 9.912, 11.167], [7.343, 9.203, 7.038], [6.665, 4.953, 6.497], [5.388, 1.894, 13.195], [1.139, 9.95, 5.91], [8.766, 4.364, 15.987], [4.036, 5.504, 9.627], [8.544, 0.18, 9.222], [5.803, 9.532, 7.429], [6.145, 2.661, 7.968], [0.892, 7.412, 6.649], [7.179, 6.339, 8.656], [8.33, 4.616, 12.505], [1.489, 3.708, 9.426], [9.321, 0.653, 11.84], [2.012, 0.276, 8.886], [4.918, 3.121, 5.653], [3.263, 4.955, 10.962], [10.025, 1.533, 5.809], [1.668, 0.838, 10.333], [9.087, 7.828, 14.48], [5.204, 4.448, 9.393], [3.613, 2.255, 6.163], [4.785, 6.939, 9.727], [0.528, 10.481, 15.292], [2.088, 9.654, 23.76], [9.094, 7.982, 24.891], [0.354, 5.546, 23.282], [1.478, 2.016, 20.52], [9.056, 2.608, 22.691], [6.262, 5.966, 17.428], [9.103, 4.556, 23.788], [3.98, 5.071, 19.719], [5.616, 7.681, 20.979], [7.344, 6.737, 25.019], [6.915, 4.327, 18.239], [7.454, 1.247, 22.558], [5.592, 1.59, 24.465], [2.268, 9.678, 19.973], [7.41, 8.76, 21.078], [5.393, 9.288, 19.636], [7.738, 2.458, 14.719], [4.12, 4.944, 17.668], [3.835, 0.255, 24.298], [7.336, 0.254, 24.309], [5.591, 7.991, 24.884], [5.869, 1.168, 20.629], [3.8, 3.538, 22.362], [5.178, 5.618, 15.667], [0.502, 3.205, 17.947], [3.846, 9.177, 25.601], [0.388, 8.949, 21.422], [9.094, 1.586, 24.481], [0.498, 0.252, 20.368], [0.42, 1.47, 16.947], [4.076, 0.09, 20.475], [3.854, 5.549, 23.281], [3.971, 8.784, 21.596], [2.093, 1.59, 24.463], [7.476, 6.109, 21.238], [2.083, 7.084, 23.084], [7.465, 4.322, 20.127], [3.743, 1.024, 22.326], [9.054, 0.188, 20.14], [2.42, 1.697, 16.671], [2.056, 2.639, 22.659], [5.604, 4.563, 23.778], [2.18, 4.498, 20.076], [0.333, 0.252, 24.308], [5.585, 7.083, 23.078], [3.844, 6.735, 25.022], [5.472, 3.916, 20.5], [0.34, 9.172, 25.609], [4.865, 1.697, 16.492], [7.175, 10.364, 19.799], [7.334, 9.175, 25.609], [2.652, 7.088, 19.339], [2.103, 4.56, 23.779], [0.344, 6.732, 25.028], [7.332, 3.693, 22.233], [7.359, 5.547, 23.28], [0.356, 3.691, 22.185], [7.399, 9.911, 17.717], [3.946, 6.248, 21.378], [5.593, 9.655, 23.749], [6.064, 1.466, 14.966], [0.322, 6.353, 21.368], [0.418, 3.71, 19.865], [9.294, 7.794, 21.226], [5.62, 2.581, 22.47], [2.09, 7.986, 24.889], [0.536, 0.052, 18.269], [9.006, 3.012, 20.504], [0.222, 1.089, 22.453], [9.097, 7.079, 23.083], [9.088, 9.65, 23.763], [2.2, 7.826, 21.123], [9.85, 9.065, 13.61], [6.14, 7.982, 16.67], [6.5, 10.101, 15.353], [10.31, 2.669, 15.119], [2.98, 4.278, 15.44], [8.821, 1.87, 16.855], [2.826, 6.587, 16.266], [2.027, 8.421, 17.663], [0.273, 6.449, 17.575], [7.071, 9.135, 16.444], [0.681, 9.793, 13.97], [3.66, 1.006, 17.238], [9.363, 5.23, 19.254], [5.337, 10.258, 11.745], [8.395, 8.635, 15.732], [3.832, 1.246, 18.738], [8.22, 6.572, 17.465], [0.673, 4.976, 15.739], [8.867, 2.894, 15.702], [10.226, 6.822, 14.846], [1.935, 9.184, 13.558], [3.745, 5.35, 16.177], [3.614, 10.012, 16.943], [5.568, 6.539, 19.258], [9.456, 6.482, 18.338], [9.485, 7.752, 19.205]]}, "structure_after_r2SCAN": {"cell_angstrom": [10.5, 10.5, 31.0], "elements": "Si O Si O O O O Si Si Si O Si Si O O O O O Si O O O Si Si O O Si O O Si Si O Si O O O O O Si O O Si O O O O O Si Si O O O O Si Si O O O O O O Si Si O O O O Si O Si O O O Hf Hf O Hf Hf O Hf Hf O O O O O O O O O Hf Hf Hf O O O O O O O Hf Hf Hf Hf O O O O Hf O O O Hf O O Hf O O O O O Hf O O O O O Hf O O O O Hf O Hf Hf Hf Hf O O O O O Hf O O O O O O O Pr O P P P O O O O O Pr P O O P O O P O", "tags": "11111001000011011001110101010110000100111000010100101100000111001011101122211121121121111122211112121112121211111212221211212212111211111211122111111111111111111111111111", "positions_angstrom": [[6.422, 6.959, 10.001], [7.964, 10.38, 12.269], [1.808, 4.268, 10.912], [3.195, 1.098, 12.433], [7.128, 0.447, 9.947], [4.228, 0.771, 6.337], [3.615, 0.023, 8.692], [10.046, 5.802, 10.284], [8.544, 1.323, 6.453], [1.654, 8.799, 6.958], [7.317, 7.693, 6.435], [6.32, 3.353, 6.49], [8.042, 6.141, 12.222], [7.11, 3.099, 10.479], [10.498, 6.438, 8.879], [6.659, 6.111, 11.37], [9.278, 4.388, 10.0], [3.289, 8.769, 6.788], [4.272, 9.977, 7.307], [6.885, 8.446, 10.484], [0.421, 0.552, 12.551], [8.123, 7.031, 13.561], [1.027, 1.058, 6.169], [5.807, 2.979, 9.552], [3.034, 5.487, 8.354], [4.794, 2.048, 10.463], [7.544, 6.204, 7.077], [9.111, 6.784, 11.151], [8.376, 9.32, 8.318], [4.72, 1.202, 11.876], [8.474, 3.56, 11.145], [3.107, 3.1, 7.464], [0.102, 6.146, 7.299], [7.594, 2.522, 5.905], [7.888, 10.376, 6.038], [9.255, 2.215, 11.603], [9.104, 5.886, 6.77], [1.35, 9.315, 8.499], [1.766, 1.416, 11.813], [9.68, -0.013, 10.333], [0.779, 5.447, 11.271], [2.081, 4.222, 7.999], [1.308, 1.248, 7.774], [0.946, 4.78, 6.991], [2.177, 1.953, 5.39], [1.554, 3.011, 11.908], [8.712, 1.345, 8.098], [6.783, 9.902, 11.148], [7.343, 9.203, 7.038], [6.665, 4.953, 6.497], [5.639, 1.747, 13.076], [1.139, 9.95, 5.91], [9.241, 4.133, 15.47], [4.044, 5.515, 9.627], [8.544, 0.18, 9.222], [5.803, 9.532, 7.429], [6.145, 2.661, 7.968], [0.892, 7.412, 6.649], [7.179, 6.339, 8.656], [8.378, 4.558, 12.428], [1.492, 3.706, 9.416], [9.354, 0.63, 11.791], [2.012, 0.276, 8.886], [4.918, 3.121, 5.653], [3.259, 4.975, 10.95], [10.025, 1.533, 5.809], [1.706, 0.873, 10.32], [9.416, 7.679, 14.345], [5.201, 4.447, 9.39], [3.613, 2.255, 6.163], [4.811, 6.937, 9.732], [1.019, 10.062, 14.924], [2.43, 9.231, 23.176], [9.436, 7.56, 24.306], [0.697, 5.123, 22.698], [1.828, 1.643, 19.97], [9.424, 2.186, 22.098], [6.64, 5.757, 16.91], [9.445, 4.134, 23.204], [4.304, 4.761, 19.074], [5.976, 7.294, 20.469], [7.686, 6.315, 24.434], [7.228, 4.052, 17.657], [7.94, 0.586, 21.831], [5.934, 1.168, 23.881], [2.633, 9.249, 19.328], [7.715, 8.333, 20.843], [5.914, 9.057, 19.287], [8.176, 2.262, 14.198], [4.478, 4.673, 17.013], [4.177, -0.168, 23.713], [7.678, -0.168, 23.725], [5.933, 7.568, 24.3], [6.071, 0.952, 20.261], [4.117, 3.147, 21.775], [5.554, 5.561, 15.096], [0.891, 2.936, 17.392], [4.188, 8.754, 25.016], [0.961, 8.589, 21.023], [9.436, 1.164, 23.897], [0.944, -0.168, 19.862], [0.808, 1.184, 16.46], [4.407, -0.296, 19.961], [4.196, 5.127, 22.697], [4.292, 8.383, 21.03], [2.435, 1.168, 23.879], [7.701, 5.619, 20.675], [2.425, 6.661, 22.5], [7.76, 3.874, 19.552], [3.971, 0.619, 21.784], [9.553, -0.739, 19.893], [2.803, 1.42, 16.172], [2.387, 2.216, 22.096], [5.947, 4.14, 23.194], [2.538, 4.117, 19.491], [0.675, -0.17, 23.724], [5.927, 6.66, 22.494], [4.186, 6.313, 24.437], [5.779, 3.611, 19.9], [0.682, 8.75, 25.025], [5.255, 1.428, 16.158], [7.592, 10.116, 19.828], [7.676, 8.753, 25.025], [3.055, 6.687, 18.712], [2.446, 4.138, 23.195], [0.687, 6.309, 24.443], [7.665, 3.179, 21.685], [7.701, 5.124, 22.696], [0.67, 3.291, 21.587], [7.857, 9.802, 17.599], [4.275, 5.847, 20.8], [5.935, 9.233, 23.164], [6.537, 1.261, 14.719], [0.704, 6.001, 20.803], [0.774, 3.352, 19.342], [9.716, 7.679, 20.769], [5.871, 2.222, 21.924], [2.432, 7.563, 24.305], [0.821, -0.216, 17.788], [9.321, 2.449, 19.904], [0.583, 0.704, 21.886], [9.439, 6.657, 22.498], [9.43, 9.227, 23.179], [2.567, 7.347, 20.54], [9.984, 8.907, 13.316], [6.654, 7.848, 16.453], [7.046, 9.947, 15.18], [10.758, 2.403, 14.622], [3.393, 4.139, 14.751], [9.197, 1.628, 16.315], [3.156, 6.377, 15.704], [2.322, 8.133, 17.131], [0.665, 6.062, 17.187], [7.586, 9.022, 16.335], [0.89, 9.544, 13.522], [4.008, 0.698, 16.784], [9.682, 4.794, 18.766], [5.289, 10.181, 11.639], [8.951, 8.53, 15.674], [4.108, 0.9, 18.288], [8.633, 6.215, 16.978], [1.092, 4.744, 15.302], [9.314, 2.665, 15.181], [10.624, 6.711, 14.545], [2.005, 9.006, 12.758], [4.13, 5.182, 15.558], [3.961, 9.718, 16.438], [5.882, 6.263, 18.69], [9.821, 6.08, 17.908], [9.826, 7.326, 18.794]]}, "notes_on_the_results": {"known_limit": "Where our DFT code holds a lanthanide's 4f shell in the core, it uses pslibrary's PAW files with an added f projector. That projector was set by agreement with VASP, so a repeat in VASP isn't wholly independent. "}, "run_times": ["melt and quench of 2 cells with the learned potential PET-MAD, 64 runs (170 atoms): 2,153 to 7,219 s each on 4 vCPUs (AMD EPYC, Intel Xeon).", "r²SCAN relaxation in our DFT code, 128 runs (170 atoms): 154 to 1,458 s each on 16 vCPUs (AMD EPYC, Intel Xeon).", "HSE06 single point in our DFT code, 4 runs (170 atoms): 589 to 889 s each on 16 vCPUs (AMD EPYC, Intel Xeon)."]}